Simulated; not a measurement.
{"formula": "MoIr3", "space_group": "P6_3/mmc", "property": "optical response and colour of a metal", "method": {"name": "r²SCAN", "program": "dft", "known_error": "In our tests on 21 metals, its reflectance near 633 nm missed the measured one by 4 percentage points in the median, but by 19 to 28 in copper, TiN and AuAl₂, and in an earlier test by 38 in VN."}, "notes": ["The spectrum is that of independent particles, without local fields or spin–orbit coupling. The free electrons' damping isn't calculated, but taken as 0.1 eV. The transitions between bands are smeared by 0.1 eV, and their lifetimes, which would smooth peaks and dips, are left out.", "A reflectance is a flat surface's at normal incidence, and the colour is that of its mirror reflection in daylight. They and ε are means over polarisations. The film is free-standing and has that mean ε, and the sunlight is AM1.5G. The sphere is far smaller than the wavelength, and a value for a range is a mean over photon energy. The dip is the lowest clear local minimum from 390 to 750 nm, and its place is only rough.", "The lowest plasmon is taken as the first energy at which ε₁ rises through zero with an ε₂ under 2, or under 5 if that zero is sharp."], "values": {"unscreened_plasma_energy_of_free_electrons_eV": 5.55, "least_unscreened_plasma_energy_over_polarisations_eV": 5.5, "polarisation_of_plasmon_and_onset": "none, as they are those of the mean ε", "lowest_plasmon_eV": null, "interband_onset_eV": null, "reflectance_percent": {"450 nm": 63, "550 nm": 61, "633 nm": 59, "650 nm": 59}, "permittivity_at_633_nm": {"ε1": 14, "ε2": 39}, "dip_in_reflectance": {"wavelength_nm": 720, "reflectance_percent": 57}, "interband_ε2": {"0.5 eV": 60, "0.75 eV": 60, "1 eV": 49, "1.25 eV": 41, "1.5 eV": 36, "2 eV": 39, "3 eV": 39, "5 eV": 12}, "colour_CIELAB": {"L*": 82, "a*": 0, "b*": -2, "C*": 2}, "sunlight_absorbed_by_an_opaque_piece_percent": 36, "daylight_through_a_10_nm_film_percent": 10, "width_of_hyperbolic_range_eV": 0.0, "absorption_of_a_small_sphere_in_water_um2_per_um3": {"400 to 700 nm": 5.9, "700 to 1350 nm": 3.4}, "mean_interband_ε2_from_800_to_2500_nm": 49}, "structure": {"cell": {"a": 5.502, "c": 4.387}, "sites": [["Mo", "2c", "1/3", "2/3", 0.25], ["Ir", "6h", 0.8336, 0.6672, 0.25]], "relaxed_in": "r²SCAN", "starting_structure": "a measured one from the Crystallography Open Database"}, "ground_state": {"method": "r²SCAN", "program": "dft", "energy_above_hull_meV_per_atom": 0, "magnetic_order": "none"}, "notes_on_the_results": {"notes": ["The free electrons' plasma energy is 5.55 eV (5.5 across c and 5.7 along c). The mean ε₁ first rises through zero at 1.11 eV, but with an ε₂ of 45 that is too damped to count as a plasmon. The mean ε has no plasmon up to 24 eV.", "The mean ε₂ of the transitions between bands is already over 1 at 0.3 eV, the lowest energy that is looked at, so no onset is given.", "At 633 nm, by axis, ε is 18 + 29i across c and 5.1 + 58i along c. Depending on the polarisation, it reflects 55% across c and 68% along c, a contrast of 13 points.", "The absorption of a small sphere of it in water has no strong, clear peak between 0.5 and 5 eV, but rises to 31 μm² per μm³ by 5 eV. The sphere's plasmon needs ε₁ near −3.5 and a small ε₂.", "From 2.18 eV to 3.20 eV, ε₁ is negative for one polarisation and positive for another, and that is the widest of several such stretches. But to count as hyperbolic it has to be larger in size than ε₂ in both, and no such range is 0.05 eV wide. Within that stretch it comes nearest at 2.83 eV, where ε is 9.0 + 40i across c and −9.6 + 41i along c."]}, "run_times": {"this_property": ["r²SCAN single point with independent-particle optics (8 atoms, 640 k-points, 76 empty bands): 22 min on 4 vCPUs (Intel Xeon)."]}}